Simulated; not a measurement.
{"formula": "Ag4AuSn", "space_group": "Amm2", "property": "electric field gradients and quadrupole couplings", "method": {"name": "r²SCAN", "program": "dft", "known_error": "These runs use's own PAW data, which differ from the ground state's."}, "notes": ["The gradients are for atoms at rest. Vzz is the tensor's principal value of largest size. A coupling is the size of eQVzz/h, for the isotope's tabulated quadrupole moment Q (Stone, IAEA, INDC(NDS)-0833, 2021). A site's number counts its element's sites in the structure's order.", "Spin–orbit coupling is left out, which can move the gradients at and beside Au and Sn. In our tests it moved some heavy elements' by next to nothing, and Bi's in Bi₂Se₃ by over half."], "caution": "Some of these results are doubtful; see the notes after them.", "structure": {"cell": {"a": 4.753, "b": 3.078, "c": 15.166}, "sites": [["Ag", "2a", 0, 0, 0], ["Ag", "2a", 0, 0, 0.3266], ["Ag", "2b", 0.5, 0, 0.1153], ["Ag", "2b", 0.5, 0, 0.7746], ["Au", "2a", 0, 0, 0.665], ["Sn", "2b", 0.5, 0, 0.4439]], "relaxed_in": "r²SCAN", "starting_structure": "a calculated one from the Alexandria database"}, "values": {"sites": {"Ag1": {"Vzz_1e21_V_per_m2": 1.12, "asymmetry": 0.85}, "Ag2": {"Vzz_1e21_V_per_m2": -0.95, "asymmetry": 0.03}, "Ag3": {"Vzz_1e21_V_per_m2": -1.8, "asymmetry": 0.73}, "Ag4": {"Vzz_1e21_V_per_m2": -1.31, "asymmetry": 0.8}, "Au": {"Vzz_1e21_V_per_m2": 2.44, "asymmetry": 0.97, "Vzz_axis": "along c", "isotope": "197Au", "quadrupole_coupling_size_MHz": 32.2, "highest_NQR_line_MHz": 18.5}, "Sn": {"Vzz_1e21_V_per_m2": 5.57, "asymmetry": 0.42}}}, "ground_state": {"method": "r²SCAN", "program": "dft", "energy_above_hull_meV_per_atom": 66, "magnetic_order": "none"}, "notes_on_the_results": {"notes": ["At Au, a coarser mesh of k-points changes the gradient by 6%.", "By Löwdin's projections in the DFT code, Au's d orbitals hold 9.81 electrons, and dxy + dx²−y² − (dxz + dyz)/2 − dz² is 0.00, with z along the axis of Vzz. These counts move charge from anions to cations, so they compare only between sites with like neighbours, and to about 0.03 electron. A positive imbalance makes Vzz more positive, but uneven p orbitals, which aren't counted, often outweigh it.", "The gradient at Au is less sure than the known error says. Those of linear gold(I) were 11 to 38% too small, and those of square-planar gold(III) up to 1.9 mm/s off, most of all where the measured one is near zero.", "At Ag1, Ag2, Ag3, Ag4 and Sn, a coarser mesh of k-points may change the gradient by up to a quarter, or by 0.04 × 10²¹ V/m² where it is small.", "Where the asymmetry is near 1, Vzz's sign and axis say little."]}, "run_times": {"this_property": ["r²SCAN single point with electric field gradients (6 atoms, 3,520 k-points): 3.6 min on 4 vCPUs (Intel Xeon).", "r²SCAN single point with electric field gradients on a coarser k-mesh as a check (6 atoms, 1,620 k-points): 39 s on 4 vCPUs (Intel Xeon).", "r²SCAN single point (6 atoms, 972 k-points): 54 s on 4 vCPUs (AMD EPYC).", "Together these used 21 vCPU-minutes."]}}